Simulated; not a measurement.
{"formula": "Ca4Nb2O9", "space_group": "P2_1/c", "property": "point defect", "of": {"defect": "O vacancy", "site": ["O", "4e", 0.479, 0.2133, 0.2175]}, "method": {"name": "r²SCAN supercell at one k-point, searched from several starting structures in PBEsol, relaxed in VASP, given its energies by single points in our DFT code, corrected for its size, and set against HSE06's band edges", "program": "VASP 6.6.1 for the supercells' structures, with our DFT code for their energies, our DFT code for the band edges and the permittivity, and pydefect 0.10.1 for the correction", "known_error": "Seven anion vacancies' levels were 0.6 eV from measured ones on average; formation energies were 0.5 eV off for Schottky and Frenkel pairs, nearly all in halides, and a like calculation of neutral oxygen vacancies was 0.8 eV off. All those tests but the oxygen vacancies' had VASP's energies for the supercells, and not our DFT code's. The cells weren't relaxed again in our DFT code, which would usually change the energies only slightly. A capture's relaxation and emission peak are more sensitive to that."}, "notes": ["In such a compound of Nb, HSE06's gap may be too wide as well as too narrow, and the levels' depths err with it. The edges' error also passes into the formation energies of charged states, and of those with a shallow or localised carrier.", "The remaining notes are on the crystal's structure and ground state.", "In a wide-gap oxide of Ti, V, Nb, Ta, Mo or W, the gap in r²SCAN is typically 0 to 15% below the measured edge of absorption, by our tests."], "caution": "Some of these results are doubtful; see the notes after them.", "structure": {"cell": {"a": 9.82, "b": 5.522, "c": 17.049, "beta": 123.98}, "sites": [["Ca", "2a", 0, 0, 0], ["Ca", "2d", 0.5, 0, 0.5], ["Ca", "4e", 0.0449, 0.0204, 0.3917], ["Ca", "4e", 0.2865, 0.5022, 0.7705], ["Ca", "4e", 0.3776, 0.0165, 0.0738], ["Nb", "4e", 0.1768, 0.5103, 0.3371], ["Nb", "4e", 0.3301, 0.5082, 0.1621], ["O", "4e", 0.0474, 0.7005, 0.7502], ["O", "4e", 0.1244, 0.616, 0.4246], ["O", "4e", 0.1714, 0.1699, 0.5515], ["O", "4e", 0.1995, 0.7019, 0.6291], ["O", "4e", 0.2232, 0.0926, 0.7342], ["O", "4e", 0.2636, 0.2096, 0.4026], ["O", "4e", 0.3798, 0.6778, 0.3989], ["O", "4e", 0.4435, 0.6183, 0.1066], ["O", "4e", 0.479, 0.2133, 0.2175]], "relaxed_in": "r²SCAN", "starting_structure": "a calculated one from the Materials Project"}, "values": {"host_band_gap_eV": 4.95, "stable_charges": [2, 1, 0], "further_charges_may_be_stable": true, "transition_levels": [{"charges": "+2/+1", "above_valence_band_eV": 3.94, "below_conduction_band_eV": 1.01}, {"charges": "+1/0", "above_valence_band_eV": 4.42, "below_conduction_band_eV": 0.53}], "formation_energy_with_fermi_level_at_valence_band_top_eV": {"+2": -6.21, "+1": -2.28, "0": 2.14}, "formation_energy_with_fermi_level_in_mid_gap_eV": -1.27, "growth_for_these_energies": {"favours_the_defect": "most", "chemical_potentials_from_elements_at_0_K_eV": {"O": -4.42}, "in_equilibrium_with": ["solid CaO from the Materials Project", "solid CaNb₂O₄ from the Materials Project"]}, "opposite_growth": {"chemical_potentials_from_elements_at_0_K_eV": {"O": -1.1}, "in_equilibrium_with": ["O₂ gas at 1000 K and 1 bar"], "adds_to_formation_energy_eV": 3.32}, "unpaired_electrons": {"+2": 0, "+1": 1, "0": 0}, "capture_of_a_carrier": {"charge_before": 1, "captures": "hole", "zero_phonon_line_eV": 3.94, "relaxation_energy_eV": null, "mean_phonon_energy_meV": null, "huang_rhys_factor": null, "classical_barrier_to_nonradiative_capture_eV": null, "emission_peak_if_radiative_eV": null, "emission_width_at_300_K_eV": null}}, "ground_state": {"method": "r²SCAN", "program": "our DFT code", "energy_above_hull_meV_per_atom": 0, "magnetic_order": "none"}, "notes_on_the_results": {"notes": ["Charges from +2 to 0 were calculated, in a supercell of 120 atoms whose images lie 11.0 Å apart. There, at one mean-value k-point, away from Γ, VASP relaxed eight defect structures with PBEsol, and then, with r²SCAN, the best at each charge that the defect held. A relaxation stops, often at its first step in the second functional, once it is predicted to gain under 4 meV more in the first or 8 meV in the second, and that gain is counted. One that runs out of steps may have up to 50 meV left. The size correction (after Kumagai and Oba) uses a static permittivity of 21 to 51 by axis. Of three sites it is on the one that is lowest at a charge of +2, by 0.13 and 0.16 eV in PBEsol. Its other charges were started only there, and on another site its levels may differ. Of the nine sites that O has, only three were calculated.", "Aligned by the mean electrostatic potential, HSE06's valence-band top lies 0.73 eV below r²SCAN's, and its conduction-band bottom 0.36 eV above r²SCAN's, whose gap is 3.86 eV with the supercell's settings. Unless it is said below, a deep level stays put while those edges move, so its depth changes by that edge's shift.", "The formation energies and levels are from single points in our DFT code with r²SCAN, at the same k-point, on the structures that VASP relaxed: the perfect cell's and the defect's at charges of +2, +1 and 0. The elements' energies are our DFT code's too, as the chemical potentials are. The structures, the spins, the orbitals that decide which states count and the relaxation that follows a capture are VASP's. So are r²SCAN's own gap and band edges above, and the energy by which the perfect crystal traps a carrier, which therefore compares only roughly with the energies here.", "At a charge of +2, its 2 nearest Nb (at first 2.03 to 2.17 Å away) move about 0.25 Å outwards, and its nearest Ca (at first 2.33 Å away) moves about 0.2 Å outwards. At a charge of +1, with one unpaired electron and 41% of the atoms' spin on one Nb, its 2 nearest Nb (at first 2.03 to 2.17 Å away) move about 0.15 Å outwards, and its nearest Ca (at first 2.33 Å away) moves about 0.05 Å outwards. At a charge of 0, its 2 nearest Nb (at first 2.03 to 2.17 Å away) move about 0.05 Å outwards, and its nearest Ca (at first 2.33 Å away) moves by under 0.05 Å on average.", "At a charge of +1 the defect can capture a hole from the valence-band top, which frees 3.94 eV. The energy that the atoms then give to phonons is too sensitive to the small forces that were left on the initial structure, so it isn't given, and nor is what follows from it. Any error in HSE06's gap passes into these energies. The hole is taken from its band's edge, though by this method it first traps itself in this crystal, by 1.05 eV, which would lower the zero-phonon line by as much.", "No run was made at a negative charge, since the search stops where PBEsol shows no level of the defect's own for more electrons, so such a state isn't ruled out.", "O₂ is taken as no richer than at 1000 K and 1 bar, and all else is at 0 K. With the Fermi level less than 3.11 eV above the valence-band top its energy is below zero, so it would form until it had pushed the Fermi level back."]}, "run_times": {"this_property": ["Our DFT code, r²SCAN single point (60 atoms, 16 k-points): 16 s on 16 vCPUs (AMD EPYC).", "Our DFT code, r²SCAN single point, 4 runs (1 k-point): from 53 s (119 atoms) to 2.0 min (119 atoms, spin-polarised, charged cell) on 4 vCPUs (Intel Xeon), summing to 5.1 min.", "Our DFT code, HSE06 single point with band energies (60 atoms, 8 k-points, bands at 4 k-points): 5.8 min on 32 vCPUs (AMD EPYC).", "Our DFT code, r²SCAN single point with band energies (60 atoms, 30 k-points, bands at 4 k-points): 19 s on 16 vCPUs (AMD EPYC).", "Our DFT code, r²SCAN DFPT Γ-point phonons, permittivity and Born charges with their ground state (60 atoms, 16 k-points, further k-points of its own for the field's response): 6.7 min on 16 vCPUs (AMD EPYC).", "pydefect, finite-size charge corrections, 10 runs: 2 to 5 s each on 4 vCPUs, summing to 33 s.", "Its runs, timed or not, include those on the perfect crystal, and any on an element, but not those behind its hull of competing phases."]}}